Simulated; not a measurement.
{"material": "amorphous Cu₅₅Zr₄₅", "family": "amorphous metals", "design": {"base": "Cu", "second": "Zr", "second_percent": 45, "third": null, "third_percent": 0, "fourth": null, "fourth_percent": 0}, "nominal_atomic_percent": {"Cu": 55.0, "Zr": 45.0}, "method": "One cell of this glass, which learned potentials quenched from the melt and DFT then relaxed. One cell's values scatter about the glass's. So fast a quench leaves more disorder than a real glass has, and the composition may really crystallise or unmix. VASP then calculated the cells in r²SCAN at one k-point, without spin. A cell counts as relaxed if no force is over 0.15 eV/Å. For the moduli, our DFT code relaxed the atoms of this cell further, to a tolerance of 0.01 eV/Å, in r²SCAN at one k-point, at VASP's volume and with spin treated as in VASP. Atoms moved by up to 0.32 Å, so the moduli are of a slightly different structure from the other values'. Our DFT code then relaxed the atoms again under each of six strains, at ±1%. A cell gives no moduli if an atom then moves by over 0.15 Å. One k-point is coarse for a metal, so a finer mesh could move the moduli either way. The moduli are Voigt's averages, an upper bound. Neighbours are counted within the mean of their solid-angle shells, and their means are over the atoms. The mean bond length averages each kind of bond's median. The formation energy is from the elements' crystals and molecules, whose runs had their own cutoff and k-meshes, with no correction.", "check_against_measurements": {"summary": "Against measurements on amorphous metals, this method's mean error, and its root-mean-square error in a change, were: density 3% high and 9% (31 cases); Young's modulus 9% low and 17% (58 cases, and 2 with no value). Over amorphous materials of all sorts, they were 1% high and 2% for 50 bond lengths, and 1% high and 13% for 53 coordination numbers. No formation energy or thermal conductivity was compared. Magnetisations were compared almost only for alloys rich in Fe, Co and Ni. The spins start parallel, so a dilute alloy can keep a moment here and really be no ferromagnet, as Co₄₅Y₅₅ did, with 0.12 T. Moduli for which DFT relaxed the atoms under strain, as here, weren't compared with measurements. In those that were, a learned potential proposed how the atoms shift, which relaxes them less fully, and so gives stiffer values. So this record's method is probably further below measured moduli, on average, than that comparison shows.", "properties": {"density": {"bar": "missed, with an error in a change of 9%, against a bar of 5.5% and 80% for predicting no change", "least_change_taken_as_resolved": "10%"}, "Young's modulus": {"bar": "unchecked", "least_change_taken_as_resolved": "22%"}}}, "atoms_in_the_cell": {"Cu": 56, "Zr": 46}, "density_g_per_cm3": 7.516, "youngs_modulus_gpa": 65.185, "mean_coordination": 12.137, "mean_bond_length_angstrom": 2.871, "formation_energy_ev_per_atom": -0.054, "bulk_modulus_gpa": 120.547, "shear_modulus_gpa": 23.117, "failures": [], "structure_from_the_learned_potential": {"cubic_cell_side_angstrom": 11.96, "positions_angstrom": {"Cu": [[10.049, 5.219, 7.569], [4.634, 10.4, 7.388], [7.838, 10.96, 11.08], [8.681, 5.817, 11.825], [8.076, 5.157, 2.204], [5.145, 10.498, 2.909], [11.335, 6.935, 6.412], [7.036, 7.236, 1.141], [10.899, 1.219, 0.68], [8.329, 0.739, 0.856], [0.197, 4.446, 6.367], [6.377, 5.127, 11.699], [1.969, 11.682, 4.236], [10.954, 9.718, 2.732], [1.674, 5.63, 1.283], [10.167, 7.58, 8.736], [6.225, 7.241, 10.629], [1.457, 8.12, 7.34], [8.72, 3.089, 8.446], [5.27, 11.19, 10.01], [2.415, 5.179, 7.154], [7.853, 4.745, 6.448], [7.793, 3.496, 4.169], [9.789, 10.442, 9.352], [9.956, 3.176, 6.122], [11.875, 1.514, 3.219], [9.912, 11.917, 2.578], [2.346, 2.194, 3.956], [3.211, 4.764, 4.916], [11.935, 11.687, 8.476], [2.016, 6.861, 10.943], [6.189, 6.704, 7.095], [5.951, 9.439, 11.537], [0.1, 6.78, 3.066], [2.959, 9.563, 2.476], [11.499, 11.318, 4.658], [10.409, 8.105, 4.457], [0.957, 4.711, 10.972], [9.597, 1.284, 4.633], [3.311, 4.023, 2.475], [1.363, 6.396, 5.295], [11.326, 2.962, 11.14], [3.601, 9.753, 4.777], [11.158, 7.192, 11.127], [10.111, 0.902, 10.113], [2.838, 11.345, 9.394], [8.497, 10.039, 7.309], [6.567, 1.207, 11.14], [1.809, 1.232, 8.132], [7.994, 7.795, 3.701], [5.819, 11.69, 0.799], [2.836, 2.679, 6.375], [6.785, 11.529, 6.459], [10.316, 5.037, 10.086], [5.343, 5.522, 2.013], [5.498, 8.025, 2.935]], "Zr": [[7.582, 9.868, 1.785], [10.358, 10.603, 0.142], [4.581, 1.136, 8.078], [3.088, 6.812, 3.21], [8.585, 7.485, 6.404], [5.063, 4.24, 6.993], [0.976, 8.312, 0.981], [0.864, 11.423, 1.855], [0.894, 0.616, 10.737], [7.273, 2.098, 6.32], [3.865, 1.499, 11.234], [3.798, 7.471, 6.296], [2.669, 3.445, 9.201], [5.064, 3.027, 4.166], [11.087, 9.521, 6.944], [11.464, 2.974, 8.56], [4.397, 0.346, 5.282], [7.812, 5.665, 9.086], [7.563, 0.422, 8.903], [9.888, 5.395, 4.475], [4.242, 6.074, 9.188], [6.179, 9.302, 5.245], [6.335, 5.913, 4.452], [9.845, 0.499, 7.216], [0.524, 6.173, 8.775], [4.296, 7.598, 0.485], [11.006, 5.039, 0.943], [6.529, 8.966, 8.632], [0.472, 9.352, 9.897], [6.314, 2.963, 1.336], [0.716, 4.269, 3.665], [1.36, 2.674, 1.071], [3.498, 8.757, 9.448], [8.966, 10.448, 4.663], [1.011, 8.959, 4.445], [9.59, 2.769, 2.432], [1.995, 10.717, 6.905], [5.848, 3.337, 9.711], [0.411, 1.589, 5.821], [3.677, 4.611, 11.871], [8.707, 8.361, 10.879], [3.29, 10.52, 0.01], [6.986, 0.627, 3.405], [8.695, 3.005, 11.244], [9.763, 7.643, 1.795], [3.896, 0.886, 2.267]]}}, "structure_relaxed_by_dft": {"cubic_cell_side_angstrom": 11.966, "positions_angstrom": {"Cu": [[9.968, 5.274, 7.632], [4.654, 10.206, 7.307], [7.869, 10.842, 11.034], [8.527, 5.403, 0.068], [8.027, 5.383, 2.454], [5.225, 10.506, 2.892], [11.256, 7.002, 6.435], [7.06, 7.21, 1.078], [10.961, 1.325, 0.609], [8.479, 0.664, 0.752], [0.018, 4.494, 6.405], [6.14, 5.339, 11.558], [2.041, 11.592, 4.235], [10.934, 9.768, 2.69], [1.684, 5.726, 1.377], [10.233, 7.629, 8.757], [6.076, 7.368, 10.247], [1.341, 8.247, 7.338], [8.579, 3.151, 8.299], [5.372, 11.205, 10.108], [2.306, 4.74, 7.132], [7.87, 4.743, 6.42], [7.718, 3.589, 4.108], [9.676, 10.249, 9.293], [9.919, 3.182, 6.093], [11.801, 1.716, 3.171], [9.984, 0.039, 2.521], [2.327, 2.056, 3.845], [3.367, 4.907, 4.995], [11.889, 11.687, 8.436], [2.041, 7.148, 10.946], [6.02, 7.045, 7.499], [6.026, 9.315, 11.622], [0.096, 6.772, 3.133], [2.939, 9.734, 2.524], [11.512, 11.397, 4.587], [10.32, 8.16, 4.478], [1.032, 4.989, 11.031], [9.631, 1.332, 4.591], [3.317, 4.144, 2.591], [1.324, 6.389, 5.425], [11.59, 3.091, 11.064], [3.608, 9.588, 4.815], [11.394, 7.236, 11.122], [10.138, 0.648, 10.154], [2.883, 11.254, 9.418], [8.54, 10.15, 7.074], [6.607, 1.285, 11.365], [1.733, 1.168, 8.094], [7.962, 7.785, 3.754], [5.909, 11.532, 0.739], [3.002, 2.438, 6.239], [6.689, 11.552, 6.618], [10.284, 5.195, 10.171], [5.394, 5.559, 2.097], [5.562, 8.073, 2.851]], "Zr": [[7.714, 9.803, 1.785], [10.39, 10.567, 0.115], [4.519, 0.97, 8.009], [3.115, 6.995, 3.287], [8.506, 7.489, 6.528], [5.141, 4.206, 7.079], [0.976, 8.409, 1.078], [0.897, 11.603, 1.867], [0.93, 0.533, 10.748], [7.284, 2.046, 6.169], [3.867, 1.337, 11.259], [3.648, 7.337, 6.401], [2.502, 3.244, 9.341], [5.044, 3.011, 4.178], [11.058, 9.623, 6.818], [11.277, 2.933, 8.538], [4.517, 0.183, 5.059], [7.684, 5.529, 9.165], [7.512, 0.701, 9.017], [9.917, 5.447, 4.544], [4.077, 5.852, 9.238], [6.184, 9.234, 5.292], [6.224, 5.996, 4.635], [9.804, 0.5, 7.221], [0.583, 6.144, 8.695], [4.351, 7.383, 0.401], [11.018, 5.04, 0.968], [6.893, 9.343, 8.763], [0.526, 9.381, 9.813], [6.409, 3.201, 1.261], [0.844, 4.323, 3.803], [1.4, 2.688, 1.064], [3.663, 8.652, 9.365], [8.94, 10.572, 4.547], [0.937, 8.954, 4.426], [9.5, 2.842, 2.375], [2.044, 10.74, 6.852], [5.654, 3.258, 9.811], [0.387, 1.637, 5.812], [3.577, 4.462, 11.963], [8.788, 7.991, 11.03], [3.358, 10.339, 11.941], [7.025, 0.747, 3.189], [8.9, 2.901, 11.124], [9.808, 7.552, 1.839], [4.055, 1.042, 2.102]]}}, "run_times": ["tight r²SCAN relaxation in our DFT code, 6 runs (98 to 102 atoms): 34 to 118 s each on 16 vCPUs (AMD EPYC, Intel Xeon).", "r²SCAN relaxations in our DFT code at a strain of each sign, 31 runs (98 to 102 atoms): 68 to 244 s each on 16 vCPUs (AMD EPYC, Intel Xeon)."]}